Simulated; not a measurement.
{"formula": "Cs6K3AlSb4", "space_group": "P6_3/mmc", "property": "spin–orbit splittings at the band edges", "method": {"name": "r²SCAN with spin–orbit coupling", "program": "dft", "known_error": "In our tests on 11 semiconductors with no atom heavier than tellurium, r²SCAN's split-off energies were typically 5% under the measured ones (in Carrier and Wei, arXiv:cond-mat/0403409), while its gaps are usually too narrow, and its spin splittings have had only one test against measurement (Sakano et al., arXiv:1205.3005)."}, "notes": ["The bands, and so the gap, were made self-consistent with spin–orbit coupling, with no atom moved.", "The crystal has an inversion, which with time reversal keeps every level twofold, so no band's spins are split.", "The remaining notes are on the crystal's structure and ground state.", "Without spin–orbit coupling, a narrow gap in r²SCAN+rVV10 of a compound of Sb, Te, Hg or Tl can be too wide as well as too narrow."], "values": {"r²SCAN_gap_without_the_coupling_eV": 1.19, "r²SCAN_gap_with_the_coupling_eV": 1.15, "valence_top_at": "Γ", "conduction_bottom_at": "Γ", "valence_spin_splitting_meV": 0, "valence_spin_splitting_coefficient_α_eV_Å": 0, "conduction_spin_splitting_meV": 0, "conduction_spin_splitting_coefficient_α_eV_Å": 0}, "structure": {"cell": {"a": 10.948, "c": 11.463}, "sites": [["Cs", "12k", 0.2094, 0.4188, 0.5426], ["K", "6h", 0.1193, 0.2386, 0.25], ["Al", "2c", "1/3", "2/3", 0.25], ["Sb", "2a", 0, 0, 0], ["Sb", "6h", 0.4731, 0.9462, 0.25]], "relaxed_in": "r²SCAN+rVV10", "starting_structure": "a measured one from the Crystallography Open Database"}, "ground_state": {"method": "r²SCAN+rVV10", "program": "dft", "energy_above_hull_meV_per_atom": 0, "magnetic_order": "none"}, "notes_on_the_results": {"notes": ["Without the coupling, the conduction edge at Γ has three levels within 110 meV. With it, the second pair of levels there lies 24 meV higher than the first, and the third 109 meV higher. The closest fit to one threefold level has a split-off energy of under 1 meV. That doesn't count as a value, since unrelated levels can fit so small an energy by chance.", "Without the coupling, the valence edge isn't a threefold level that lies clear of the other bands, so it gets no split-off energy."]}, "run_times": {"this_property": ["r²SCAN single point (28 atoms, 18 k-points): 24 s on 4 vCPUs (AMD EPYC).", "r²SCAN single point (28 atoms, 4×4×4 k-mesh): 14 s on 16 vCPUs (AMD EPYC).", "r²SCAN single point with band energies, 2 runs (28 atoms, 18 k-points): 12 s (bands at 4 k-points) and 24 s (bands at 18 k-points) on 16 vCPUs (AMD EPYC).", "r²SCAN+SOC single point with band energies (28 atoms, 18 k-points, with a search for the band edges over many further k-points): 53 s on 16 vCPUs (AMD EPYC).", "Together these used 29 vCPU-minutes."]}}